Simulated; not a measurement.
{"formula": "Hf3Ru2Pt", "space_group": "P4/mmm", "property": "orbital make-up of the electronic states", "method": {"name": "r²SCAN, with Löwdin's projections of the states", "program": "our DFT code", "known_error": "In our tests on 61 crystals, our DFT code and VASP agreed within 0.05 eV on a centre and 1 point on a share nine times in ten, but another choice of orbitals often changes a share by 10 to 60% of itself, and typically moves a centre by 0.1 eV, or by 0.3 for an early metal's d and 0.7 for a metal's p."}, "notes": ["Our DFT code projects the states on free atoms' orbitals, made orthogonal by Löwdin's method, and our own script averages over energy, so counts and shares are approximate.", "A shell's centre is the mean energy of the middle 80% of its filled states, over all its element's atoms, and its marks are the means around their 10% and 90% points. Its count includes its share of the bonds, so a formally empty shell has one too.", "Energies are from the Fermi level, and states are counted down to −12 eV, or −17 for Hf 5d. A shell may have gaps between its marks, so its centre is a mean and needn't be a level. Weight in a distant band can pull a mark far out, and the centre too.", "Densities of states are of both spins, and are converged to about 5%, except beside narrow peaks and in dips. Those at the Fermi level are averaged over about 0.1 eV, so beside a steep edge they take in its tail.", "The rest of the states lies in shells that aren't named, such as most elements' outer s, or in no orbital, as between the atoms. Most metals' empty p shells aren't projected on, so their neighbours' counts and shares take in part of that weight.", "These states are calculated without spin–orbit coupling, which would split Hf 5d and Pt 5d."], "structure": {"cell": {"a": 3.221, "c": 10.014}, "sites": [["Hf", "1a", 0, 0, 0], ["Hf", "2g", 0, 0, 0.3261], ["Ru", "2h", 0.5, 0.5, 0.1638], ["Pt", "1d", 0.5, 0.5, 0.5]], "relaxed_in": "r²SCAN", "starting_structure": "a calculated one from the Alexandria database"}, "values": {"filled_shells": {"Hf 5d": {"electrons_per_atom": 2.9, "centre_eV": -3.25, "lower_mark_eV": -5.4, "upper_mark_eV": -0.8}, "Ru 4d": {"electrons_per_atom": 7.4, "centre_eV": -2.94, "lower_mark_eV": -4.5, "upper_mark_eV": -1.6}, "Pt 5d": {"electrons_per_atom": 8.9, "centre_eV": -4.3, "lower_mark_eV": -5.7, "upper_mark_eV": -2.2}}, "states_at_the_fermi_level_per_eV_per_atom": 0.58, "mean_states_per_eV_per_atom_in_ranges_from_the_fermi_level": {"−1.5 to 0 eV": 0.39, "−0.3 to 0 eV": 0.61, "0 to 0.3 eV": 0.54, "0 to 1.5 eV": 0.87}, "shares_at_the_fermi_level_percent": {"Hf 5d": 47, "Ru 4d": 19, "Pt 5d": 14, "the rest": 20}, "states_at_the_fermi_level_per_eV_per_atom_of_its_element": {"Hf 5d": 0.54, "Ru 4d": 0.33, "Pt 5d": 0.48}}, "ground_state": {"method": "r²SCAN", "program": "our DFT code", "energy_above_hull_meV_per_atom": 103, "magnetic_order": "none"}, "notes_on_the_results": {"notes": ["Within 1.5 eV of the Fermi level the density of states, per eV and atom and averaged over about 0.1 eV, is highest (1.18) at +1.05 eV. Within 1.5 eV of the Fermi level it is lowest (0.21) at −0.80 eV."]}, "run_times": {"this_property": ["Our DFT code, r²SCAN single point with density of states (6 atoms, 484 k-points, 2,800-point k-mesh for the density of states): 37 s on 4 vCPUs (AMD EPYC)."]}}